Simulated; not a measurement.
{"step": "Ni(PF3)* → Ni* + PF3*", "covered_by": "SiCl*, 9 in the cell, or 8.6 a nm²", "face": "δ-Ni₂Si(100)", "about": "Part of a network of reactions for the thermal atomic layer deposition of Ni2Si on itself. The slab was cut from the crystal at rev-vdW-DF2's lattice (a = 5.016, b = 3.715, c = 7.040 Å), and is 6.9 Å thick, with its lowest 44% of atoms held and Ni outermost. In rev-vdW-DF2 it had the lowest surface energy, by only 1 to 3%, of 57 endings of 9 low-index faces that aren't polar, each in its smallest cell, at chemical potentials midway between those of the film's equilibria with its two neighbouring solids. In rev-vdW-DF2's tests of this slab with Cl, CO and an adatom, a finer k-mesh than the energies' moved an energy of adsorption by up to 0.007 eV (0.5%), a wider cell (where the site was the same) by 0.009 eV (0.7%), and more held layers by 0.07 eV (5.0%), where the percentages are of those energies' mean size. The film is taken to be this form of the crystal, though it may grow in another, or be amorphous.", "method": "Plane-wave PAW DFT in our DFT code. rev-vdW-DF2 made the structures and vibrations, from starts that learned potentials proposed, and r²SCAN+rVV10, optB88-vdW and RPBE are single points on those structures. optB88-vdW is close kin to rev-vdW-DF2, so their agreement shows little. RPBE has no dispersion, so it binds large fragments too weakly, to the slab and to each other. A star marks what is adsorbed. Energies are electronic, with no zero-point energy unless they say so. PET-MAD ran with D3 dispersion. The slab is Ni48Si24, with its lowest 32 atoms held, in a cell of 1.05 nm² by 27.5 Å, with a dipole correction. Its k-mesh is 2×2 shifted for structures and 3×3 for energies, which are extrapolated from a Gaussian smearing of 0.2 eV. Each energy had a search for lower electronic states. rev-vdW-DF2's also tested for a magnet, and the other methods have spin only where it found one. In a bond or a structure the slab's atoms are marked (s) and the layer's (l), and z is from the slab's highest atom under the layer alone. Atoms count as bonded within 1.22 times the sum of their covalent radii plus 0.1 Å, and hollows of different stacking aren't told apart. Wavenumbers are with the slab held still, so by the reduced mass the stretch of a bond to one of its atoms is too low, by up to about half where that atom is much the lighter. The layer is held still too, so the stretch of a heavy atom's bond to one of its light atoms can be several times too low. The layer's copies are spectators, and whatever the equation names is added to them. Every structure has that same count, which stay whole on the slab but are arranged anew, and its energy is taken against the layer alone, as its own search arranged it, which needn't be the lowest way. What is added can squeeze the spectators into the rest of a small cell, which can cost more than on a wide face at this coverage. Only a metal atom that is added, bare or in a complex, may bond to spectators, and not if one of its ligands is their like. Any other bond to one counts as another species, and so as another step. Whether such a layer would form, or last at a process's temperature, isn't tested here. Each reactant and product is at its lowest found, in a cell of its own with the whole layer.", "the_layer_alone_in_rev-vdW-DF2": {"copies_by_their_bonds": {"Si to 2 Ni": 5, "Si to 3 Ni": 2, "Si to 3 Ni and 1 Si": 1, "Si to 4 Ni and 3 Si": 1}, "contacts_of_bonding_length_between_copies": {"Cl–Si": 1, "Si–Si": 6}}, "search": "The learned potential PET-MAD began 18 scans and 40 guesses with the bonds half made, tried tops in 64 further arrangements of the spectators, and refined the lowest. DFT tried 1 of its lowest paths, and a lower one may exist. Moves between sites, of the spectators too, are taken to be faster than the step.", "known_errors": ["Against 15 barriers of small molecules on Ru, Rh, Ir and NiAl, derived from measurements (three are those of functionals that match molecular beams, one of them RPBE), the mean absolute error was 0.41 eV (46% of the mean size) in rev-vdW-DF2, 0.50 (55%) in r²SCAN+rVV10, 0.35 (39%) in optB88-vdW and 0.16 (18%) in RPBE. On average rev-vdW-DF2 put the 7 from the gas 0.56 eV (77%) too low, the 5 splittings on the surface 0.29 eV (31%) too low and the 3 recombinations 0.28 eV (22%) too high. In rev-vdW-DF2, 29 differences between them of over 0.2 eV (0.87 on average) were 58% off, and 86% had the right sign. So rev-vdW-DF2 missed our pass mark (0.2 eV and 25%, with differences under 50% off and 85% right in sign). RPBE met it. Trends between faces are barely tested. No measured case had a halogen, a precursor or a large ligand, or was on Mo or a silicide.", "In all 26 whole reactions that were checked against tabulated enthalpies (of metal halides, carbonyls and RuO₄), all four methods put the way from the gaseous precursor to the film too far uphill, by a mean 1.6 to 1.9 eV a molecule (47% to 57% of the mean size). Their spread doesn't show this error, and how it's shared among the steps is unknown.", "That check is of clean faces. Among spectators only two values were checked, water's binding among O on Ru and CO's barrier to burning among O on Rh (with 0.44 of a layer, against the measured 0.5), and the mean absolute error was 0.18 eV (20% of the mean size) in rev-vdW-DF2, 0.33 (37%) in r²SCAN+rVV10, 0.18 (21%) in optB88-vdW and 0.27 (30%) in RPBE. These are too few for a pass.", "A lower arrangement may exist. A fragment that is no step's reactant has seldom had such a start.", "Of 161 random states and tops on covered faces, a search twice as long from another seed found one lower by over 0.1 eV for 29 (18%), by 1.12 eV at most, and only a higher one for 25. It found one for 1 of the 2 that had none.", "In 14 random cases with no spin in the narrower cells, VASP's r²SCAN+rVV10 gave the saddles' heights over their two ends within 0.008 eV of this program's on average (1.0% of their mean size), and 0.04 eV at worst."], "outcome": "The top is a saddle that was converged on DFT's forces, with a negative curvature along its mode. DFT relaxations from its two sides gave the structures before and after it. Those could stop at 0.05 eV/Å, so either may be a shelf and no true minimum.", "top_above_the_reactants_eV": {"covered": {"rev-vdW-DF2": 0.31, "r²SCAN+rVV10": 0.48, "optB88-vdW": 0.26, "RPBE": 0.11, "range": "0.37 eV, 128% of their mean size (0.22 eV without RPBE)"}, "clean": {"rev-vdW-DF2": 0.66, "r²SCAN+rVV10": 0.66, "optB88-vdW": 0.73, "RPBE": 0.79}}, "top_above_the_products_eV": {"covered": {"rev-vdW-DF2": 0.68, "r²SCAN+rVV10": 0.84, "optB88-vdW": 0.58, "RPBE": 1.15, "range": "0.57 eV, 70% of their mean size (0.26 eV without RPBE)"}, "clean": {"rev-vdW-DF2": 0.66, "r²SCAN+rVV10": 0.66, "optB88-vdW": 0.73, "RPBE": 0.79}}, "reaction_energy_eV": {"covered": {"rev-vdW-DF2": -0.37, "r²SCAN+rVV10": -0.36, "optB88-vdW": -0.32, "RPBE": -1.04, "range": "0.72 eV, 138% of their mean size (0.05 eV without RPBE)", "signs": "agree"}, "clean": {"rev-vdW-DF2": 0.0, "r²SCAN+rVV10": 0.0, "optB88-vdW": 0.0, "RPBE": 0.0}}, "rise_of_the_top_from_the_clean_face_eV": {"r²SCAN+rVV10": 1.3, "optB88-vdW": 0.95, "RPBE": 1.28, "signs": "agree"}, "rates": {"about": "By transition-state theory, at kT/h over the highest in free energy of the top and the two sides, with no tunnelling, diffusion or count of equivalent paths. Where two fragments meet, a constant is per site, and is to be multiplied by both coverages. The adsorbate's atoms vibrate harmonically on a rigid slab, with imaginary modes and those under 50 cm⁻¹ raised to that, which understates the entropy of what is loosely bound. They leave out the layer's own vibrations and the entropy of its arrangements.", "°C": [200, 300, 400], "forward": {"rev-vdW-DF2_zero_point_change_to_the_top_eV": -0.03, "rev-vdW-DF2_prefactor_over_the_top_at_300_°C_per_s": "2.4e+13", "log10_rate_constant_per_s": {"rev-vdW-DF2": [10.4, 11.0, 11.4], "r²SCAN+rVV10": [8.5, 9.4, 10.1], "optB88-vdW": [10.9, 11.4, 11.7], "RPBE": [12.5, 12.7, 12.9], "range": [4.0, 3.3, 2.8], "range_without_RPBE": [2.4, 2.0, 1.6]}}, "backward": {"rev-vdW-DF2_zero_point_change_to_the_top_eV": 0.0, "rev-vdW-DF2_prefactor_over_the_top_at_300_°C_per_s": "4.7e+11", "log10_rate_constant_per_s": {"rev-vdW-DF2": [4.4, 5.7, 6.6], "r²SCAN+rVV10": [2.7, 4.2, 5.3], "optB88-vdW": [5.5, 6.5, 7.3], "RPBE": [-0.6, 1.6, 3.1], "range": [6.1, 4.9, 4.2], "range_without_RPBE": [2.8, 2.3, 2.0]}}}, "in_rev-vdW-DF2": {"apart": {"Ni(PF3)*": "Ni to 1 Ni; Ni to a spectator's Si (×2); Ni to a spectator's Cl", "Ni*": "Ni to 4 Ni and 1 Si; Ni to a spectator's Si (×4)", "PF3*": "it lies clear of the slab"}, "along_the_path": {"before": {"eV_against_the_top_on_the_structures_mesh": -0.3, "parting_Ni1–P3_Å": 2.18, "bonded": "Ni to 1 Ni; Ni to a spectator's Si (×2); Ni to a spectator's Cl"}, "top": {"eV_against_the_top_on_the_structures_mesh": 0.0, "parting_Ni1–P3_Å": 3.01, "bonded": "Ni to 2 Ni; Ni to a spectator's Si (×2); Ni to a spectator's Cl"}, "after": {"eV_against_the_top_on_the_structures_mesh": -0.24, "parting_Ni1–P3_Å": 4.36, "bonded": "Ni to 2 Ni and 1 Si; Ni to a spectator's Si (×2); Ni to a spectator's Cl"}}, "at_the_top": {"bonds_to_the_slab_Å": {"Ni1–Ni(s)": [2.49, 2.75]}, "own_bonds_Å": {"F2–P3": 1.58, "P3–F4": 1.59, "P3–F5": 1.59}, "bader_charge_e": -0.02, "bader_charges_e": {"Ni1": -0.04, "F2": -0.79, "P3": 2.38, "F4": -0.79, "F5": -0.79}, "work_function_eV": {"the_layer_alone": 5.38, "with_it": 5.63}, "wavenumbers_cm-1": "52i 25 40 65 86 97 113 175 233 321 339 455 796 809 816", "to_the_nearest_spectators_Å": ["Ni1–Si(l) 2.23", "Ni1–Si(l) 2.28", "Ni1–Cl(l) 2.27"], "structure_Å": "Ni1 0.00 0.00 1.52; F2 0.28 -1.63 5.36; P3 0.18 -0.29 4.52; F4 1.53 0.41 4.97; F5 -0.78 0.51 5.51; Ni(s) 0.06 1.43 -0.83; Ni(s) -1.78 -0.45 -0.16; Si(l) 1.69 -1.42 1.25; Si(l) -0.66 -2.09 0.89; Cl(l) -0.26 2.11 2.29"}}, "notes": ["PF3* is bound differently on the clean face (P to 1 Ni), so the two faces' values are of unlike states.", "On the clean face, the Ni–P distance is already 3.00 Å in the minimum before the saddle, which is past what counts as a bond."], "run_times": ["a search for a fragment's layers with the learned potential PET-MAD (100 atoms): 3,895 s on 16 vCPUs (AMD EPYC).", "anneals by molecular dynamics, and relaxations with a learned potential, and not DFT (90 atoms): 187 s on one shared H100.", "relaxations with a learned potential, and not DFT (90 atoms): 1 s on one shared H100.", "rev-vdW-DF2 relaxation of a slab in our DFT code, 5 runs (90 atoms): 80 to 193 s each on 16 vCPUs (AMD EPYC, Intel Xeon).", "rev-vdW-DF2 single point on a slab in our DFT code, with a search for lower electronic states, 4 runs (90 to 95 atoms): 25 to 1,056 s each on 16 vCPUs (AMD EPYC, Intel Xeon).", "a search for a fragment's poses with the learned potential PET-MAD (77 atoms): 600 s on 16 vCPUs (AMD EPYC).", "a search for a step's saddles with the learned potential PET-MAD, 2 runs (77 to 95 atoms): 1,424 to 1,914 s each on 16 vCPUs (AMD EPYC, Intel Xeon).", "a search for a fragment's poses among spectators with the learned potential PET-MAD (95 atoms): 606 s on 16 vCPUs (AMD EPYC).", "rev-vdW-DF2 search for a saddle and its ends in our DFT code, with the learned potential PET-MAD choosing the steps (95 atoms): 1,310 s on 16 vCPUs (Intel Xeon).", "r²SCAN+rVV10 single point on a slab in our DFT code, with a search for lower electronic states, 2 runs (90 to 95 atoms): 151 to 156 s each on 16 vCPUs (AMD EPYC).", "optB88-vdW single point on a slab in our DFT code, with a search for lower electronic states, 2 runs (90 to 95 atoms): 48 to 57 s each on 16 vCPUs (AMD EPYC).", "RPBE single point on a slab in our DFT code, with a search for lower electronic states, 2 runs (90 to 95 atoms): 82 to 263 s each on 16 vCPUs (Intel Xeon).", "rev-vdW-DF2 force constants of an adsorbate by finite differences in our DFT code (95 atoms): 521 s on 16 vCPUs (AMD EPYC)."]}